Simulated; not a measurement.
{"formula": "Mg2Pd7Sb2", "space_group": "Imm2", "property": "Bader charges", "method": {"name": "r²SCAN, with Bader's analysis of the density", "program": "our DFT code", "known_error": "In our tests on over 100 crystals, our DFT code's and VASP's mean charges of an element differed by 0.01 e in the median, and by about 0.3 e at most, in perchlorates, where our DFT code's match a calculation with all the electrons."}, "notes": ["Sites are numbered by element in the order of the structure's list, and are given only where an element's atoms differ by 0.05 e or more.", "A Bader charge is not an oxidation state: in a salt it's usually smaller, and in an alloy it also counts how the atoms share the space.", "Our own script averages the atoms' charges, and gives any maximum of the density on a bond between two like atoms of a non-metal or metalloid to those atoms.", "Electrons between the atoms, as in an electride, count as an atom's unless the density has a maximum there.", "The values leave out spin–orbit coupling."], "structure": {"cell": {"a": 4.204, "b": 12.337, "c": 7.112}, "sites": [["Mg", "2a", 0, 0, 0], ["Mg", "2b", 0, 0.5, 0.1807], ["Pd", "2a", 0, 0, 0.3901], ["Pd", "4d", 0, 0.1397, 0.7106], ["Pd", "4d", 0, 0.3413, 0.9304], ["Pd", "4d", 0, 0.3556, 0.4969], ["Sb", "4d", 0, 0.2048, 0.2232]], "relaxed_in": "r²SCAN", "starting_structure": "a calculated one from the Alexandria database"}, "values": {"mean_charges_e": {"Mg": 1.59, "Pd": -0.57, "Sb": 0.41}, "charges_of_unlike_sites_e": {"Pd1": -0.49, "Pd2": -0.65, "Pd3": -0.41, "Pd4": -0.69}, "mean_basin_volumes_Å3": {"Mg": 5.6, "Pd": 19.5, "Sb": 18.2}}, "ground_state": {"method": "r²SCAN", "program": "our DFT code", "energy_above_hull_meV_per_atom": 84, "magnetic_order": "none"}, "run_times": {"this_property": ["Our DFT code, r²SCAN single point with Bader charges (11 atoms, 480 k-points): 68 s on 4 vCPUs (Intel Xeon)."]}}